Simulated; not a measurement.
{"material": "amorphous Ta₀.₆Hf₀.₄O₂.₃ on GaAs", "family": "amorphous insulators on silicon, germanium and other cubic channels", "design": {"channel": "GaAs", "host": "Ta", "guest": "Hf", "share": 0.4, "nitrogen": 0}, "what": "band alignment of amorphous Ta₀.₆Hf₀.₄O₂.₃ and GaAs(001), as the mean of 10 stacks", "method": "A stack is periodic, with two abrupt interfaces on GaAs(001), and has no native oxide, interlayer, hydrogen or fixed charge. Both of the channel's faces end in Ga. The insulator has just enough extra anions to take the electrons of the faces' cut bonds. The insulator was melted and quenched between the faces by the learned potential PET-MAD, with every mass set to 25 u, under restraints that keep the channel whole, its back bonds free of anions, the anions apart and the film unpolarised. Then r²SCAN relaxed it for up to about eight steps at one k-point, with the channel's inner planes held, and lined up the two sides by the potentials at their atoms. The insulator's edges are medians over 6 cells of the glass alone, which PET-MAD quenched and r²SCAN relaxed. They are from PBE0 with 1/ε∞ of exact exchange, in one snapshot of PET-MAD's zero-point and 300 K vibrations. The channel's edges are HSE06's at r²SCAN's lattice, with the valence edge raised as spin–orbit coupling raises r²SCAN's. The code is our DFT code, but for the channel's lattice and spin–orbit shift and the glass's ε∞, which are VASP's. The optical permittivity is from r²SCAN in VASP.", "check_against_measurements": {"summary": "This method failed its check, against internal photoemission from one group on 12 channels and photoemission from seven groups on silicon. Between channels, a change in the insulator's conduction edge over the channel's valence edge was 0.68 eV off (root mean square), where 0.5 was allowed and predicting no change gives 0.70. A change of insulator was 0.69 eV off for electrons, against 0.64, and 0.87 for holes, against 0.92. Without silica, both were about twice as far off as predicting no change. Against internal photoemission, the conduction edges of insulators other than silica lay 0.5 eV too low on silicon, on average, and 0.5 eV too high on germanium. Barriers for holes were 0.7 eV too high on average, and Al₂O₃'s and HfO₂'s on silicon 0.9 to 2.3 eV too high. Nine of the alloy channels weren't compared, SiGe among them. The channel's gap, which the barrier for electrons subtracts, is unchecked, as are the density, the permittivity and the bonds.", "properties": {}}, "caveats": ["The potential feels no long-range field, and it sets where the ions near the interface end up, and so the interface's dipole. Melting eight pairs again in r²SCAN moved their mean barriers by up to 0.7 eV, and the standard errors leave that out.", "A stack has a gap if r²SCAN gives it over 0.3 eV at its one k-point. The others are averaged in, and the mean is unsound if they are the majority.", "By our own rule, a cell is partly crystallised if its cations' strongest Bragg peak is over half a perfect crystal's. Glassy ones have 0.15 to 0.4 of it, and some lie between.", "The hybrid's gaps of these glasses can miss those of real films by about 2 eV either way. Silica's is 9.9 eV against a measured 8.9 (Afanas'ev and Stesmans, 2000)."], "percent_of_stacks_with_a_gap": 100.0, "channel_gap_ev": 1.231, "values": {"electron_barrier_ev": 1.316, "hole_barrier_ev": 3.085, "insulator_gap_ev": 5.632, "density_g_cm3": 7.55, "optical_permittivity": 4.013}, "standard_errors_of_sampling": {"electron_barrier_ev": 0.108, "hole_barrier_ev": 0.101, "insulator_gap_ev": 0.06, "density_g_cm3": 0.126, "optical_permittivity": 0.056}, "standard_deviation_between_stacks_ev": 0.282, "with_the_glass_edges_from": {"r2scan": {"electron_barrier_ev": 0.681, "hole_barrier_ev": 2.183}, "hse06": {"electron_barrier_ev": 1.072, "hole_barrier_ev": 2.858}, "dielectric_dependent_pbe0_at_rest": {"electron_barrier_ev": 1.458, "hole_barrier_ev": 3.242}}, "partly_crystallised_but_counted_with_the_rest": {"stacks": "0 of 10", "cells_of_the_glass": "0 of 6"}, "definitions": "The barrier for holes is the channel's valence edge less the insulator's, and that for electrons is the insulator's conduction edge less the channel's. By our own rule, the glass's valence edge passes over one filled level for every 20 anions, which in oxides usually puts it 0.2 to 0.7 eV under the highest, and with nitrogen can put it further. Its conduction edge passes over up to as many empty levels that are spread over fewer than ten atoms.", "run_times": ["r²SCAN and HSE06 on the channel's crystal in our DFT code (8 atoms): 46 s on 16 vCPUs (Intel Xeon).", "melt, quench and vibrations of the glass with PET-MAD, 6 runs (99 atoms): 2,014 to 2,420 s each on 4 vCPUs (AMD EPYC).", "r²SCAN relaxation of the glass in our DFT code, 6 runs (99 atoms): 110 to 450 s each on 16 vCPUs (AMD EPYC, Intel Xeon).", "levels of the glass in our DFT code, once with HSE06 and twice with dielectric-dependent PBE0, 6 runs (99 atoms): 310 to 580 s each on 16 vCPUs (AMD EPYC, Intel Xeon).", "melt and quench of the insulator on the channel with PET-MAD, 10 runs (222 atoms): 1,087 to 1,449 s each on 16 vCPUs (AMD EPYC).", "r²SCAN relaxation of the stack in our DFT code, 10 runs (222 atoms): 251 to 593 s each on 16 vCPUs (AMD EPYC, Intel Xeon)."]}